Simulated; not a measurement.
{"material": "amorphous SiO₂/largely crystalline HfO₂ with an oxide layer of 75% W and 25% Nb", "family": "dipole layers between amorphous silica and largely crystalline hafnia", "design": {"dopant": "W", "codopant": "Nb", "share": 25}, "added_cations_1e14_per_cm2": {"Nb": 1.81, "W": 5.44}, "method": "Learned potentials made this structure. NEP89 quenched the two films, and PET-MAD relaxed them, and then, with every mass set to 25 u, melted the middle of the stack at 5000 K, held it at 3200 K for 4.5 ps, cooled it to 1400 K in 9 ps and then to 100 K, and relaxed it. r²SCAN at 500 eV (PAW, Γ point, dipole correction) then relaxed it for up to 12 steps, towards 0.12 eV/Å. Atoms tagged 0 stayed where the potentials put them, and those tagged 2 moved as one body. The undoped stacks' and crystalline oxides' values were calculated beforehand in the DFT code, with the same PAW files. A threshold shift is the vacuum step of a blank, which is the same stack with a layer of HfO₂, less this stack's.", "check_against_measurements": "This method missed its check: for six elements, differences between mean shifts were 0.32 V off, where 0.25 was allowed and predicting no change gives 0.44. That supports a large change's direction, and not its size. The other quantities are unchecked. No measured shift was compared for Nb. No measured shift was compared for W.", "limits": "There is no silicon channel, gate metal or fixed charge, and the layer was put at the interface by hand. The potentials have no explicit long-range electrostatics. PET-MAD's energies favour large dipoles more than r²SCAN's do, so it probably exaggerates differences between layers. The slab's free faces can set its gap. The melt's height is fixed by an assumed volume for each oxide, which the added thickness mostly repeats.", "note": "This is one small glass. Its step scatters from glass to glass by 0.6 to 1.2 V, depending on the layer, so only the mean of many is a prediction. A state's shares are as the DFT code divides it among the atoms, and another division would give other shares.", "zero_of_the_shifts": "The blank only adds HfO₂ to HfO₂, which should shift nothing, yet its vacuum step lies 0.26 ± 0.05 V from that of the stack with no layer, for an unknown cause. So the zero of these shifts is unsure by about that much, and those from the blank were mostly more negative than the measured ones. This layer's mean shift is negative from the blank and positive from the stack with no layer, so the calculation doesn't show which way it moves a threshold.", "threshold_shift_of_all_cells_V": {"mean": -0.154, "standard_error": 0.077, "cells": 127, "mean_from_the_stack_with_no_layer": 0.11}, "r2SCAN": {"vacuum_step_hafnia_less_silica_eV": 0.249, "slab_gap_eV": 2.21, "highest_filled_state_shares": {"O": 0.96, "Si": 0.0, "Hf": 0.04, "W": 0.0, "Nb": 0.0}, "lowest_empty_state_shares": {"O": 0.41, "Si": 0.03, "Hf": 0.0, "W": 0.56, "Nb": 0.0}, "threshold_shift_V": -0.983, "largest_force_left_eV_per_angstrom": 0.102, "dopants": {"Nb": {"effective_coordination_number": 5.32, "oxygen_bond_angstrom": 1.966, "share_of_its_oxygens_on_Si": 0.25, "share_of_its_oxygens_on_Hf": 0.58}, "W": {"effective_coordination_number": 4.31, "oxygen_bond_angstrom": 1.816, "share_of_its_oxygens_on_Si": 0.23, "share_of_its_oxygens_on_Hf": 0.58}}, "Si_O_Si_bridges": 43, "oxygens_on_one_Si": 10, "O_O_bonds": 0}, "structure_from_the_learned_potentials": {"cell_angstrom": [10.5, 10.5, 31.0], "elements": "O O Si O O O O O O O Si O O O Si Si O O Si Si O O Si Si O O Si O Si Si O Si Si Si Si Si O Si Si O Si O Si O O O O O Si O O O O O O Si O O O O O O O Si O O Si O O O O O O Hf Hf Hf O O O Hf O O O O O Hf O O O Hf Hf Hf O O O Hf O O O O O Hf O O O O O O O Hf O O O O Hf O Hf O O Hf Hf O O O Hf O O O O O Hf O Hf Hf Hf Hf O Hf O O O Hf O Hf O O O O O O O O W O Nb O O O O O O O W O O O O O O W W O Nb W W", "tags": "1010001011010010111101101000001110001111111110101111000010000010000101112211222121112211111212222121121221212212111112122111222222211112111222211111111111111111111111111111111", "positions_angstrom": [[8.516, 8.996, 10.231], [10.096, 2.97, 6.334], [1.116, 9.735, 11.565], [10.276, 7.886, 8.457], [8.275, 9.634, 7.814], [0.673, 5.413, 7.576], [9.023, 6.728, 11.249], [6.567, 9.819, 5.669], [1.144, 6.27, 9.985], [0.919, 0.576, 12.425], [7.968, 6.648, 6.683], [6.049, 7.559, 14.529], [10.433, 0.871, 7.878], [6.603, 4.826, 8.675], [6.384, 7.613, 12.962], [10.237, 1.318, 6.324], [7.141, 2.443, 9.417], [1.82, 9.975, 16.968], [4.581, 3.785, 15.516], [2.066, 5.553, 11.087], [8.426, 7.992, 5.827], [4.048, 2.053, 11.21], [5.255, 6.742, 15.672], [3.906, 7.888, 8.233], [3.326, 6.503, 11.418], [9.047, 0.356, 5.699], [1.273, 0.52, 8.709], [5.052, 3.951, 6.853], [8.095, 9.594, 6.201], [8.754, 8.41, 8.766], [8.235, 2.552, 15.392], [3.76, 8.061, 11.3], [3.089, 2.68, 10.043], [2.573, 0.771, 6.17], [4.541, 2.48, 7.304], [5.128, 10.182, 6.334], [2.559, 9.033, 11.825], [0.026, 1.6, 13.33], [8.928, 8.297, 11.63], [7.734, 8.512, 12.704], [8.199, 5.529, 11.942], [5.113, 8.227, 12.167], [0.142, 4.498, 13.292], [2.662, 4.16, 10.444], [1.171, 5.384, 12.403], [2.347, 10.496, 7.605], [9.215, 5.401, 17.535], [4.578, 6.407, 8.084], [7.907, 3.905, 9.301], [8.909, 1.284, 13.278], [6.759, 6.101, 12.426], [8.055, 4.375, 10.823], [7.896, 7.128, 8.252], [5.435, 1.147, 7.016], [3.135, 2.264, 6.508], [9.962, 4.317, 7.296], [5.655, 1.471, 19.502], [4.354, 2.448, 8.911], [2.32, 7.533, 7.994], [6.473, 6.124, 6.326], [8.878, 5.3, 6.573], [1.109, 0.936, 5.489], [4.07, 8.427, 9.745], [0.96, 6.769, 8.469], [9.624, 3.639, 8.743], [4.681, 8.892, 7.219], [5.628, 5.337, 7.476], [1.86, 1.873, 9.432], [3.78, 10.468, 5.41], [10.401, 8.774, 12.05], [0.215, 3.036, 12.594], [1.008, 10.018, 9.947], [5.79, 5.628, 23.579], [7.045, 2.126, 25.161], [3.328, 3.939, 18.766], [5.289, 2.104, 21.394], [8.513, 5.63, 23.766], [5.791, 2.127, 23.579], [5.753, 0.377, 25.536], [3.468, 9.092, 21.175], [5.751, 7.383, 25.535], [1.922, 10.467, 21.426], [9.748, 0.603, 21.897], [8.574, 8.996, 20.693], [0.498, 3.879, 25.527], [9.63, 7.378, 24.054], [0.679, 1.735, 14.809], [6.582, 1.224, 17.1], [10.351, 2.72, 17.193], [1.69, 2.157, 21.47], [8.432, 2.182, 17.373], [7.047, 9.125, 25.161], [7.146, 0.719, 21.682], [3.266, 2.129, 23.775], [5.794, 9.124, 23.577], [9.628, 3.878, 24.053], [0.499, 0.378, 25.528], [7.313, 9.584, 18.298], [8.515, 9.128, 23.767], [10.133, 5.358, 20.212], [4.475, 9.983, 17.45], [4.377, 7.381, 24.065], [1.862, 7.823, 21.418], [8.195, 7.377, 25.584], [2.94, 3.879, 25.587], [4.443, 7.36, 21.885], [5.752, 3.881, 25.536], [2.098, 5.464, 19.639], [8.192, 3.878, 25.579], [1.79, 9.127, 25.161], [1.84, 4.04, 21.965], [0.498, 7.378, 25.528], [7.033, 7.158, 21.675], [0.842, 2.207, 19.762], [5.542, 5.672, 21.29], [9.616, 3.378, 21.895], [0.597, 5.921, 18.363], [0.541, 5.622, 23.571], [8.633, 2.0, 19.51], [1.791, 5.626, 25.159], [7.047, 5.628, 25.16], [9.992, 7.299, 22.022], [4.459, 0.308, 22.006], [4.706, 3.97, 22.024], [9.628, 0.379, 24.055], [3.263, 9.131, 23.775], [2.939, 0.379, 25.59], [3.264, 5.63, 23.773], [0.538, 2.126, 23.573], [8.194, 0.377, 25.582], [4.379, 0.379, 24.066], [0.246, 10.024, 19.335], [8.688, 6.832, 20.537], [0.25, 9.203, 21.219], [6.751, 9.216, 21.578], [4.38, 3.881, 24.064], [9.386, 0.383, 17.442], [0.767, 1.094, 18.131], [4.69, 5.143, 19.581], [0.54, 9.124, 23.573], [8.511, 2.128, 23.767], [1.792, 2.128, 25.159], [2.938, 7.379, 25.588], [1.159, 5.81, 21.473], [7.211, 3.799, 17.764], [1.78, 4.591, 17.308], [4.11, 7.703, 16.294], [7.07, 3.18, 21.384], [3.038, 8.766, 19.197], [3.426, 2.494, 20.327], [5.424, 9.338, 20.118], [6.645, 0.318, 14.546], [7.497, 5.55, 18.046], [9.74, 8.232, 16.827], [1.485, 3.151, 15.945], [6.596, 2.063, 12.179], [1.746, 7.3, 17.384], [6.334, 6.323, 16.845], [4.537, 3.742, 17.129], [2.355, 2.102, 17.356], [0.552, 4.493, 14.835], [9.08, 4.99, 13.176], [7.216, 1.838, 14.097], [5.746, 2.948, 14.663], [7.282, 5.342, 19.896], [7.987, 7.332, 18.674], [4.714, 5.358, 15.059], [10.376, 7.669, 19.415], [3.127, 3.283, 14.972], [5.838, 1.75, 10.602], [5.884, 0.129, 18.32], [5.923, 0.092, 10.348], [9.261, 9.013, 18.283], [8.53, 2.072, 21.279], [2.894, 8.661, 17.429]]}, "structure_after_r2SCAN": {"cell_angstrom": [10.5, 10.5, 31.0], "elements": "O O Si O O O O O O O Si O O O Si Si O O Si Si O O Si Si O O Si O Si Si O Si Si Si Si Si O Si Si O Si O Si O O O O O Si O O O O O O Si O O O O O O O Si O O Si O O O O O O Hf Hf Hf O O O Hf O O O O O Hf O O O Hf Hf Hf O O O Hf O O O O O Hf O O O O O O O Hf O O O O Hf O Hf O O Hf Hf O O O Hf O O O O O Hf O Hf Hf Hf Hf O Hf O O O Hf O Hf O O O O O O O O W O Nb O O O O O O O W O O O O O O W W O Nb W W", "tags": "1010001011010010111101101000001110001111111110101111000010000010000101112211222121112211111212222121121221212212111112122111222222211112111222211111111111111111111111111111111", "positions_angstrom": [[8.554, 8.956, 10.245], [10.096, 2.97, 6.334], [1.227, 9.644, 11.47], [10.276, 7.886, 8.457], [8.275, 9.634, 7.814], [0.673, 5.413, 7.576], [9.136, 6.648, 11.202], [6.567, 9.819, 5.669], [1.197, 6.26, 9.978], [1.072, 0.558, 12.181], [7.968, 6.648, 6.683], [6.267, 7.308, 14.519], [10.433, 0.871, 7.878], [6.603, 4.826, 8.675], [6.513, 7.481, 12.949], [10.237, 1.318, 6.324], [7.136, 2.419, 9.357], [2.126, 9.413, 16.886], [4.79, 3.438, 15.417], [2.124, 5.525, 11.074], [8.426, 7.992, 5.827], [4.082, 1.995, 11.201], [5.642, 6.318, 15.632], [3.906, 7.888, 8.233], [3.42, 6.439, 11.368], [9.047, 0.356, 5.699], [1.273, 0.52, 8.709], [5.052, 3.951, 6.853], [8.095, 9.594, 6.201], [8.754, 8.41, 8.766], [8.467, 2.11, 15.334], [3.874, 7.99, 11.295], [3.108, 2.644, 10.063], [2.573, 0.771, 6.17], [4.541, 2.48, 7.304], [5.128, 10.182, 6.334], [2.66, 8.955, 11.79], [0.151, 1.507, 13.122], [9.033, 8.213, 11.608], [7.854, 8.387, 12.697], [8.338, 5.444, 11.926], [5.223, 8.119, 12.181], [0.289, 4.388, 13.294], [2.696, 4.135, 10.411], [1.278, 5.345, 12.414], [2.347, 10.496, 7.605], [9.567, 4.823, 17.41], [4.578, 6.407, 8.084], [7.906, 3.877, 9.294], [9.053, 1.141, 13.018], [6.877, 5.996, 12.355], [8.11, 4.293, 10.817], [7.896, 7.128, 8.252], [5.435, 1.147, 7.016], [3.135, 2.264, 6.508], [9.962, 4.317, 7.296], [6.186, 0.883, 19.436], [4.354, 2.448, 8.911], [2.32, 7.533, 7.994], [6.473, 6.124, 6.326], [8.878, 5.3, 6.573], [1.109, 0.936, 5.489], [4.145, 8.397, 9.741], [0.96, 6.769, 8.469], [9.624, 3.639, 8.743], [4.681, 8.892, 7.219], [5.628, 5.337, 7.476], [1.867, 1.849, 9.45], [3.78, 10.468, 5.41], [10.507, 8.713, 11.993], [0.33, 2.983, 12.472], [1.088, 9.906, 9.854], [6.275, 5.077, 23.479], [7.53, 1.575, 25.061], [3.714, 3.51, 18.766], [5.764, 1.557, 21.29], [8.998, 5.079, 23.666], [6.276, 1.576, 23.479], [6.238, -0.174, 25.436], [3.896, 8.552, 21.102], [6.236, 6.832, 25.435], [2.375, 9.942, 21.283], [10.238, 0.039, 21.791], [8.966, 8.466, 20.547], [0.983, 3.328, 25.427], [10.114, 6.828, 23.954], [0.792, 1.479, 14.591], [6.933, 0.642, 17.002], [10.619, 2.209, 17.083], [2.12, 1.633, 21.328], [8.72, 1.642, 17.312], [7.532, 8.574, 25.061], [7.631, 0.159, 21.623], [3.75, 1.578, 23.675], [6.279, 8.573, 23.477], [10.113, 3.328, 23.953], [0.984, -0.173, 25.428], [7.63, 8.92, 18.032], [9.0, 8.577, 23.667], [10.535, 4.835, 20.112], [4.731, 9.556, 17.441], [4.862, 6.83, 23.965], [2.299, 7.294, 21.349], [8.68, 6.826, 25.484], [3.425, 3.328, 25.487], [4.912, 6.838, 21.793], [6.237, 3.33, 25.436], [2.494, 5.034, 19.527], [8.678, 3.328, 25.479], [2.275, 8.576, 25.06], [2.301, 3.518, 21.788], [0.983, 6.827, 25.428], [7.486, 6.64, 21.637], [1.403, 1.726, 19.553], [6.01, 5.149, 21.22], [10.127, 2.793, 21.774], [0.945, 5.409, 18.259], [1.026, 5.072, 23.471], [9.122, 1.404, 19.421], [2.276, 5.075, 25.059], [7.532, 5.078, 25.06], [10.43, 6.772, 21.917], [4.955, -0.255, 21.9], [5.197, 3.432, 21.923], [10.113, -0.172, 23.955], [3.748, 8.58, 23.675], [3.424, -0.172, 25.49], [3.749, 5.079, 23.673], [1.023, 1.576, 23.473], [8.679, -0.174, 25.482], [4.864, -0.172, 23.966], [0.608, 9.531, 19.214], [9.096, 6.303, 20.463], [0.683, 8.675, 21.073], [7.166, 8.684, 21.482], [4.865, 3.33, 23.964], [9.7, -0.162, 17.321], [1.085, 0.58, 17.959], [5.092, 4.676, 19.515], [1.025, 8.573, 23.473], [8.996, 1.577, 23.666], [2.277, 1.577, 25.059], [3.422, 6.828, 25.488], [1.578, 5.302, 21.367], [7.517, 3.25, 17.792], [2.076, 4.011, 17.29], [4.545, 7.2, 16.402], [7.559, 2.611, 21.27], [3.373, 8.201, 19.151], [3.922, 1.977, 20.222], [5.856, 8.787, 19.982], [6.903, -0.034, 14.37], [7.88, 5.01, 17.954], [10.135, 7.648, 16.761], [1.715, 2.729, 15.813], [6.681, 1.834, 12.081], [2.12, 6.743, 17.259], [6.802, 5.793, 16.665], [4.773, 3.319, 17.025], [2.578, 1.464, 16.917], [0.737, 4.229, 14.805], [9.227, 4.91, 13.155], [7.421, 1.527, 14.011], [5.956, 2.577, 14.594], [7.684, 4.822, 19.832], [8.382, 6.759, 18.596], [5.042, 4.995, 14.952], [10.78, 7.165, 19.336], [3.34, 3.028, 14.815], [5.854, 1.673, 10.538], [6.25, -0.47, 18.236], [5.883, 0.038, 10.152], [9.617, 8.479, 18.173], [9.004, 1.502, 21.191], [3.223, 8.136, 17.392]]}, "run_times": ["melt and quench of 2 cells with the learned potential PET-MAD, 64 runs (175 atoms): 2,221 to 6,387 s each on 4 vCPUs (AMD EPYC, Intel Xeon).", "r²SCAN relaxation, 128 runs (175 atoms): 112 to 1,471 s each on 16 vCPUs (AMD EPYC, Intel Xeon).", "HSE06 single point, 4 runs (175 atoms): 628 to 1,194 s each on 16 vCPUs (AMD EPYC, Intel Xeon)."]}